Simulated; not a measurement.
{"formula": "CoPdO2", "space_group": "R-3m", "property": "a calculation that gave no result", "of": {"calculation": "a search for hops in a learned potential", "settings": {"ion": "O", "by": "interstitial"}}, "method": {"name": "a search for hops in a learned potential, for the crystal as relaxed in r²SCAN+U (U = 2.3 eV on Co)", "program": "UPET 0.3.1, and the DFT code"}, "caution": "The crystal's structure or ground state is in some doubt; see the notes after the results.", "structure": {"cell": {"a": 2.829, "c": 17.763}, "sites": [["Co", "3a", 0, 0, 0], ["Pd", "3b", 0, 0, 0.5], ["O", "6c", 0, 0, 0.3877]], "relaxed_in": "r²SCAN+U (U = 2.3 eV on Co)", "starting_structure": "a calculated one from the Materials Project"}, "ground_state": {"method": "r²SCAN+U", "program": "dft", "energy_above_hull_meV_per_atom": 0, "magnetic_order": "none"}, "notes_on_the_results": {"notes": ["No barrier is given for interstitial O, since the search in the learned potential failed to reach the saddle of a hop that may decide the barrier, and a second search, in PET-OMat, gave no sound path either. So DFT had no sound path to calculate. The search ran in the learned potential PET-MAD, in a supercell of 64 atoms that repeats every 8.8 Å, with the crystal's lattice held. The interstitial and its saddles were then relaxed again in a cell of 256 atoms (14.3 Å), whose energies are given. The interstitial is at (0.00, 0.00, 0.17), with 3 Pd at 1.91 Å and 6 O at 2.58 to 2.68 Å. Energies are counted from the interstitial's lowest form. The lowest hops are one of 1.64 Å, with its saddle at 1.07 eV; one in which 2 atoms move together, by 4.32 and 2.63 Å, at 5.45 eV. Of 34 candidate hops, 4 were followed to a saddle, and 2 of those proved to be several hops in a row. As the potential relaxes them, without DFT, the hops that it followed to a saddle cross the crystal in the ab plane at 1.07 eV, which is at best an upper limit. That figure doesn't count as a value. Halfway along, and roughly relaxed by the potential in the smaller cell, one hop whose saddle wasn't reached lies at 3.12 eV. The search broke down there, so that is no result. Every barrier, place, length and energy here, but the perfect crystal's, comes from structures that the learned potential relaxed and DFT didn't. Fixed settings of the search for hops, unless a run says otherwise: BFGS relaxes the defect's forms to 0.015 eV/Å or for 150 steps, whichever comes first. A band starts with 5 to 9 images between its ends, and has springs of 1 eV/Å² and the improved tangent. FIRE moves it to 0.3 eV/Å or for 25 steps, and then, with its top image climbing and looser limits for the others, to 0.04 eV/Å or for 80 steps. A band that passes a resting place is split there. A top image that hasn't settled is then moved on its own, by BFGS. A hop is given up if its ends relax to other places, if over 0.12 eV/Å is left on its top image, or if an atom jumps over 2.2 Å between images. In a larger cell BFGS relaxes each form and saddle to 0.01 eV/Å or for 110 steps, with a saddle kept from moving along its band. Any band still running 120 minutes into the search is stopped, and so is any relaxation at 180 minutes. Within one search, any second potential only recalculates the energies, with no atom moved, and its figures aren't given here.", "The remaining notes are on the crystal's structure and ground state.", "The crystal comes out as a metal with its U, which suits insulators: a U favours moments, and an order of charges or orbitals that would open a gap can be missed."]}, "run_times": {"this_calculation": ["The learned potential PET-MAD, relaxations and nudged elastic bands for an interstitial's hops (65 atoms, at least 4 paths, minima and saddles relaxed again with 257 atoms): 94 min on 16 vCPUs (AMD EPYC).", "The learned potential PET-OMat, relaxations and nudged elastic bands for an interstitial's hops (65 atoms, at least 6 paths, minima and saddles relaxed again with 257 atoms): 55 min on 16 vCPUs (AMD EPYC).", "Together these used 40 vCPU-hours."]}}